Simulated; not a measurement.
{"formula": "HfPN3", "space_group": "C2/c", "property": "Seebeck coefficient against doping and temperature", "of": {"carriers": "holes"}, "method": {"name": "Boltzmann equation at a constant relaxation time, on r²SCAN's bands with spin–orbit coupling", "program": "The DFT code and BoltzTraP2 26.3.1", "known_error": "In our only tests with gaps over 1 eV in r²SCAN, on three oxides and TiCoSb, whose gaps reach 2.2 eV, it fell short of all 14 measured coefficients, typically by a third."}, "notes": ["BoltzTraP2 interpolated the bands from 405 k-points that symmetry leaves distinct, and misses further points near the edges by about 1 meV.", "Each mass is that of one parabolic band with as many holes and the same conductivity or Seebeck coefficient.", "The values without an axis are for grains of all orientations side by side. In so low a symmetry the axes are the conductivity's principal ones, which are found anew at each doping and temperature.", "While one sign of carrier conducts, the coefficient depends on how the relaxation time changes with energy, and not on its length. The second set of values has scattering in proportion to the density of states, which in doped crystals missed measurements by more, nearly always falling short, and sometimes had the wrong sign.", "Doping only moves the Fermi level in the static crystal's bands, which is crude at 10²¹ per cm³. Phonon drag and polarons are left out, and whether the crystal can be so doped or so heated isn't calculated.", "The remaining notes are on the crystal's structure and ground state.", "The gap in r²SCAN is typically 20 to 30% too narrow, by our tests."], "caution": "Some of these results are doubtful; see the notes after them.", "structure": {"cell": {"a": 9.774, "b": 8.764, "c": 5.234, "beta": 105.22}, "sites": [["Hf", "4e", 0, 0.1021, 0.25], ["Hf", "4e", 0, 0.6748, 0.25], ["P", "8f", 0.2095, 0.4068, 0.2553], ["N", "8f", 0.1202, 0.1048, 0.6546], ["N", "8f", 0.1282, 0.2561, 0.1327], ["N", "8f", 0.1428, 0.4677, 0.5044]], "relaxed_in": "r²SCAN", "starting_structure": "a guess, made by putting other elements into another crystal's structure, and relaxing or resizing it with learned potentials"}, "values": {"net_doping_per_cm3": [1e+18, 1e+19, 1e+20, 1e+21], "seebeck_coefficient_microvolt_per_K": {"300 K": [560, 363, 178, 60], "600 K": [661, 463, 270, 114], "900 K": [726, 528, 332, 158]}, "seebeck_coefficient_with_scattering_by_density_of_states_microvolt_per_K": {"300 K": [501, 305, 127, 3], "600 K": [591, 393, 200, 38], "900 K": [647, 449, 253, 76]}, "seebeck_coefficient_by_axis_microvolt_per_K": {"best conducting": {"300 K": [561, 364, 179, 64], "600 K": [664, 467, 274, 120], "900 K": [731, 533, 337, 163]}, "second": {"300 K": [553, 356, 170, 40], "600 K": [642, 444, 250, 88], "900 K": [701, 503, 307, 132]}, "third": {"300 K": [570, 374, 191, 74], "600 K": [682, 484, 291, 123], "900 K": [745, 547, 351, 170]}}, "conductivity_over_relaxation_time_1e18_per_ohm_m_s": {"300 K": [0.02, 0.2, 2.0, 15], "600 K": [0.017, 0.17, 1.7, 13], "900 K": [0.014, 0.14, 1.3, 11]}, "conductivity_over_relaxation_time_by_axis_1e18_per_ohm_m_s": {"best conducting": {"300 K": [0.038, 0.38, 3.7, 29], "600 K": [0.032, 0.32, 3.2, 26], "900 K": [0.027, 0.27, 2.6, 22]}, "second": {"300 K": [0.017, 0.17, 1.6, 9.8], "600 K": [0.013, 0.13, 1.2, 8.2], "900 K": [0.0093, 0.093, 0.89, 6.6]}, "third": {"300 K": [0.0062, 0.062, 0.62, 6.3], "600 K": [0.0061, 0.061, 0.6, 5.5], "900 K": [0.0053, 0.053, 0.53, 4.7]}}, "fermi_level_below_the_valence_band_top_eV": {"300 K": [-0.1, -0.04, 0.03, 0.18], "600 K": [-0.27, -0.15, -0.02, 0.15], "900 K": [-0.47, -0.29, -0.1, 0.11]}, "conductivity_mass_in_electron_masses": {"300 K": [1.4, 1.4, 1.4, 1.9], "600 K": [1.6, 1.6, 1.7, 2.1], "900 K": [2.0, 2.1, 2.1, 2.5]}, "seebeck_mass_in_electron_masses": {"300 K": [1.7, 1.7, 1.7, 2.0], "600 K": [1.8, 1.8, 1.9, 2.1], "900 K": [2.0, 2.0, 2.0, 2.2]}, "highest_power_factor_over_relaxation_time_1e10_W_per_m_K2_s": {"300 K": 6.5, "600 K": 18, "900 K": 28}, "doping_at_that_power_factor_per_cm3": {"300 K": 2e+20, "600 K": 7e+20, "900 K": 1e+21}, "seebeck_coefficient_at_that_power_factor_microvolt_per_K": {"300 K": 138, "600 K": 137, "900 K": 158}, "gap_of_these_bands_eV": 2.74}, "ground_state": {"method": "r²SCAN", "program": "dft", "energy_above_hull_meV_per_atom": 0, "magnetic_order": "none"}, "notes_on_the_results": {"notes": ["The bands have a gap of 2.74 eV, against a gap of 2.74 eV without spin–orbit coupling.", "Within 0.3 eV of their top, the valence bands have maxima at the zone-boundary point k = (1, 0, 0) (one valley) and at the zone-boundary point k = (1, 0, 0) (one valley, 0.20 eV lower). Here k is in the reciprocal axes of the conventional cell. Valleys with a barrier of under 15 meV between them count as one.", "The highest power factor is sought among the dopings of 10¹⁷ to 10²¹ per cm³ that give the coefficient the carriers' own sign, and leave the Fermi level within 0.5 eV of the gap. At 900 K it is still rising at one of those limits.", "The remaining notes are on the crystal's structure and ground state.", "Started from a learned potential's guess instead, DFT relaxes the crystal into another form, with space group C2/c and 11.52 Å³ per atom, which is 8 meV per atom lower, and which the energy above the hull doesn't count."]}, "run_times": {"this_property": ["r²SCAN+SOC single point with band energies, 4 runs (20 atoms, 48 k-points): from 27 s (bands at 55 k-points) to 69 s (bands at 155 k-points) on 16 vCPUs (AMD EPYC), summing to 3.4 min.", "BoltzTraP2, band interpolation and Boltzmann transport (20 atoms, 11 bands, 405 irreducible k-points): 7 s on 4 vCPUs (AMD EPYC).", "BoltzTraP2, band interpolation and search for valleys (20 atoms, 11 bands, 405 irreducible k-points): 4 s on 4 vCPUs (AMD EPYC).", "Together these used 54 vCPU-minutes."]}}